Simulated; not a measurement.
{"formula": "Tl3ScNp2Te6", "space_group": "C2/m", "property": "band gap", "method": {"name": "HSE06, without phonons or spin–orbit coupling", "program": "dft", "known_error": "We have no test on such magnets, and in our tests on four magnetic dioxides of actinides HSE06 missed the measured gap by 0.3 eV on average."}, "notes": ["Whether the gap is direct is judged in the zone of the magnetic cell, which is twice as large as the crystal's primitive cell and folds its bands.", "Spin–orbit coupling, which is left out, splits a partly filled f shell, and may change this gap markedly.", "The remaining notes are on the crystal's structure and ground state.", "A partly filled 5f shell has several states in r²SCAN, and a calculation can end in one that is up to 0.1 eV per atom above the lowest, with another gap and another ranking of the magnetic orders.", "The ground state's moments on neptunium are the spins alone, without the orbital moments that spin–orbit coupling brings. The real moments on neptunium, and their order, may be quite different, or they may vanish.", "r²SCAN+rVV10 can choose the wrong magnetic order, or give one to a crystal that really has none."], "caution": "The crystal's structure or ground state is in some doubt; see the notes after the results.", "values": {"band_gap_eV": 1.04, "gap_type": "indirect", "least_direct_gap_eV": 1.18, "band_gap_with_spin_orbit_eV": null}, "structure": {"cell": {"a": 7.683, "b": 13.27, "c": 8.448, "beta": 107.6}, "sites": [["Tl", "2a", 0, 0, 0], ["Tl", "4g", 0, 0.3268, 0], ["Sc", "2d", 0, 0.5, 0.5], ["Np", "4h", 0, 0.1656, 0.5], ["Te", "4i", 0.2575, 0, 0.7196], ["Te", "8j", 0.2288, 0.3419, 0.7132]], "relaxed_in": "r²SCAN+rVV10", "starting_structure": "a calculated one from the Alexandria database"}, "ground_state": {"method": "r²SCAN+rVV10", "program": "dft", "energy_above_hull_meV_per_atom": 8, "band_gap_eV": 0.79, "band_gap_with_spin_orbit_eV": 0.62, "magnetic_order": "antiferromagnetic"}, "notes_on_the_results": {"notes": ["HSE06 with spin–orbit coupling isn't set up here for magnets. The change that the coupling makes in r²SCAN+rVV10 would leave a gap of 0.88 eV, but what it does to this partly filled shell there needn't hold in HSE06.", "The remaining notes are on the crystal's structure and ground state.", "In its magnetic order, a distortion strains the crystal by up to 0.2%, which is averaged out in the structure that is given.", "The ground state's band edges weren't searched for again with spin–orbit coupling, so its gap with that may be too wide."]}, "run_times": {"this_property": ["HSE06 single point with band energies, 2 runs (24 atoms, 12 k-points, bands at 7 k-points, spin-polarised): 2.1 to 2.5 h each on 32 vCPUs (Intel Xeon).", "PBEsol+U single point, 2 runs (24 atoms, 4 k-points, spin-polarised): 54 s to 20 min each on 4 vCPUs (Intel Xeon).", "PBEsol+U search for the lowest filling of the orbitals (24 atoms, 4 k-points, spin-polarised, light settings): 18 min on 4 vCPUs (Intel Xeon).", "Together these used 147 vCPU-hours."]}}